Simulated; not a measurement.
{"formula": "Cs4KLiGa2F12", "space_group": "R-3m", "property": "orbital make-up of the electronic states", "method": {"name": "r²SCAN, with Löwdin's projections of the states", "program": "our DFT code", "known_error": "In our tests on 61 crystals, our DFT code and VASP agreed within 0.05 eV on a centre and 1 point on a share nine times in ten, but another choice of orbitals often changes a share by 10 to 60% of itself, and typically moves a centre by 0.1 eV, or by 0.3 for an early metal's d and 0.7 for a metal's p."}, "notes": ["Our DFT code projects the states on free atoms' orbitals, made orthogonal by Löwdin's method, and our own script averages over energy, so counts and shares are approximate.", "A shell's centre is the mean energy of the middle 80% of its filled states, over all its element's atoms, and its marks are the means around their 10% and 90% points. Its count includes its share of the bonds, so a formally empty shell has one too.", "What a shell has below the lowest energy that is counted, as in the 2s bands of N, O and F, is left out, so its count can be short.", "Energies are from the valence-band top, and states are counted down to −12 eV, or −17 for Cs 5p, K 3p and Ga 4s. A shell may have gaps between its marks, so its centre is a mean and needn't be a level. Weight in a distant band can pull a mark far out, and the centre too.", "The shares of the highest filled and the lowest empty state are means over any states that are degenerate with them. Those within 0.3 eV can differ, since a flatter band nearby can outweigh that state.", "The empty d shell of Cs isn't projected on, so the other atoms' shares take in part of that weight.", "These states are calculated without spin–orbit coupling, which would split Cs 5p.", "The remaining notes are on the crystal's structure and ground state.", "The gap of a halide in r²SCAN is typically 25 to 35% too narrow, by our tests."], "caution": "Some of these results are doubtful; see the notes after them.", "values": {"filled_shells": {"Cs 5p": {"electrons_per_atom": 5.9, "centre_eV": -4.29, "lower_mark_eV": -4.6, "upper_mark_eV": -3.1}, "K 3p": {"electrons_per_atom": 6.0, "centre_eV": -9.28, "lower_mark_eV": -9.3, "upper_mark_eV": -9.3}, "Ga 4s": {"electrons_per_atom": 0.4, "centre_eV": -4.25, "lower_mark_eV": -4.7, "upper_mark_eV": -4.0}, "Ga 4p": {"electrons_per_atom": 0.6, "centre_eV": -2.52, "lower_mark_eV": -4.3, "upper_mark_eV": -2.0}, "F 2p": {"electrons_per_atom": 5.7, "centre_eV": -0.95, "lower_mark_eV": -3.0, "upper_mark_eV": -0.1}}, "shares_within_0.3_eV_of_the_valence_band_top_percent": {"F 2p": 98, "the rest": 2}, "shares_within_0.3_eV_of_the_conduction_band_bottom_percent": {"Ga 4s": 12, "F 2p": 6, "the rest": 81}, "shares_of_the_highest_filled_state_percent": {"F 2p": 100}, "shares_of_the_lowest_empty_state_percent": {"Ga 4s": 11, "F 2p": 5, "the rest": 84}}, "structure": {"cell": {"a": 6.311, "c": 30.552}, "sites": [["Cs", "6c", 0, 0, 0.1331], ["Cs", "6c", 0, 0, 0.2862], ["K", "3a", 0, 0, 0], ["Li", "3b", 0, 0, 0.5], ["Ga", "6c", 0, 0, 0.416], ["F", "18h", 0.1369, 0.8631, 0.4556], ["F", "18h", 0.143, 0.857, 0.6181]], "relaxed_in": "r²SCAN", "starting_structure": "a calculated one from the Materials Project"}, "ground_state": {"method": "r²SCAN", "program": "our DFT code", "energy_above_hull_meV_per_atom": 0, "magnetic_order": "none"}, "notes_on_the_results": {"notes": ["The highest energy at which Cs 5p holds most of the states is −3.85 eV, and the next band begins 1.15 eV above that. The highest energy at which K 3p holds most of the states is −9.25 eV, and the next band begins 4.50 eV above that.", "The rest of the states lies in shells that aren't named, such as most elements' outer s, or in no orbital, as between the atoms. At the conduction-band bottom it is so large that the named shells are a poor description. Most metals' empty p shells aren't projected on, so their neighbours' counts and shares take in part of that weight."]}, "run_times": {"this_property": ["Our DFT code, r²SCAN single point with density of states (20 atoms, 5×5×5 k-mesh, 11×11×11 k-mesh for the density of states): 38 s on 16 vCPUs (AMD EPYC)."]}}